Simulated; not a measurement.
{"formula": "LaAg8Te6", "space_group": "R-3", "property": "Bader charges", "method": {"name": "r²SCAN+rVV10, with Bader's analysis of the density", "program": "our DFT code", "known_error": "In our tests on over 100 crystals, our DFT code's and VASP's mean charges of an element differed by 0.01 e in the median, and by about 0.3 e at most, in perchlorates, where our DFT code's match a calculation with all the electrons."}, "notes": ["A Bader charge is not an oxidation state: in a salt it's usually smaller, and in an alloy it also counts how the atoms share the space.", "Our own script averages the atoms' charges, and gives any maximum of the density on a bond between two like atoms of a non-metal or metalloid to those atoms.", "Electrons between the atoms, as in an electride, count as an atom's unless the density has a maximum there.", "The values leave out spin–orbit coupling."], "values": {"mean_charges_e": {"Ag": 0.12, "La": 1.66, "Te": -0.44}, "mean_basin_volumes_Å3": {"Ag": 20.0, "La": 22.7, "Te": 35.1}}, "structure": {"cell": {"a": 7.714, "c": 22.88}, "sites": [["Ag", "6c", 0, 0, 0.4351], ["Ag", "18f", 0.0286, 0.256, 0.138], ["La", "3a", 0, 0, 0], ["Te", "18f", 0.0029, 0.2988, 0.2602]], "relaxed_in": "r²SCAN+rVV10", "starting_structure": "a calculated one from the Alexandria database"}, "ground_state": {"method": "r²SCAN+rVV10", "program": "our DFT code", "energy_above_hull_meV_per_atom": 44, "magnetic_order": "none"}, "notes_on_the_results": {"notes": ["The remaining notes are on the crystal's structure and ground state.", "The ground state's Fermi level lies about 0.5 eV below a gap of about 1.1 eV, with 1 hole between them for every 15 atoms."]}, "run_times": {"this_property": ["Our DFT code, r²SCAN+rVV10 single point with Bader charges (15 atoms, 245 k-points): 21 s on 16 vCPUs (AMD EPYC)."]}}